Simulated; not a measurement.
{"formula": "Sr2YMoO6", "space_group": "C2/m", "property": "relaxed structure and formation energy", "method": {"name": "r²SCAN+U (U = 2.7 eV on Mo)", "program": "dft", "known_error": "On oxides and halides with a U in our tests, it missed measured formation enthalpies by 0.03 eV per atom and volumes by 1% on average. Its competing phases and elements may have used any of our builds. Put on one zero, their energies agreed within 0.13 meV per atom in nine of ten, but about one magnetic run in fifty ended in another state."}, "notes": ["The hull is built from a list of measured and predicted phases of these elements, in the same method. Most of those were relaxed by a learned potential and then loosely by DFT, which in a few left the potential's cell as it was.", "The energies of the metals with a U, and of O₂, F₂ and Cl₂, each have a shift that is fitted to measured formation enthalpies.", "A label such as O1 counts that element's sites, in the structure's order.", "The formation energy is relative to fcc Sr (ferromagnetic in r²SCAN, unlike the real metal; the moments lower that metal by about 8 meV per Sr atom), hcp Y (ferromagnetic in r²SCAN, unlike the real metal; the moments lower that metal by about 40 meV per Y atom), Mo's fitted energy and O₂'s fitted energy.", "Its gap is called direct or indirect in the zone of the magnetic cell, which is twice as large as the crystal's primitive cell and folds its bands.", "The gap in r²SCAN+U may be too narrow, but a U on Mo or W can also open a gap in a crystal that is really a metal.", "r²SCAN+U can choose the wrong magnetic order, or give one to a crystal that really has none.", "A U can give moments to a compound with one d electron that really has none, as it does the metal SrVO₃, and VO₂, whose ions really pair."], "caution": "Some of these results are doubtful; see the notes after them.", "structure": {"cell": {"a": 9.956, "b": 5.865, "c": 5.883, "beta": 125.62}, "sites": [["Sr", "4i", 0.2477, 0, 0.7316], ["Y", "2a", 0, 0, 0], ["Mo", "2d", 0, 0.5, 0.5], ["O", "4i", 0.2726, 0, 0.1864], ["O", "8j", 0.049, 0.2604, 0.3128]], "relaxed_in": "r²SCAN+U (U = 2.7 eV on Mo)", "before_relaxation": {"source": "a calculated one, made by putting other elements into a structure from the Materials Project or the Crystallography Open Database and relaxing it with the learned potential PET-OMat", "space_group": "C2/m", "cell": {"a": 10.046, "b": 5.904, "c": 5.919, "beta": 125.47}, "sites": [["Sr", "4i", 0.2481, 0, 0.7317], ["Y", "2a", 0, 0, 0], ["Mo", "2d", 0, 0.5, 0.5], ["O", "4i", 0.2715, 0, 0.1864], ["O", "8j", 0.0487, 0.2603, 0.3119]]}}, "values": {"formation_energy_eV_per_atom": -3.074, "energy_above_hull_meV_per_atom": 0, "band_gap_eV": 1.13, "gap_is_direct": false, "least_direct_gap_eV": 1.15, "density_g_per_cm3": 5.42, "volume_Å3_per_atom": 13.96, "magnetic_order": "antiferromagnetic", "kind_of_order_is_decided_in_this_method": true, "net_moment_μB_per_formula_unit": 0.0, "dimensions_of_bonding": 3, "is_polar": false, "nearest_neighbours_Å": {"Mo–O": 1.91, "Y–O": 2.22, "Sr–O": 2.54}, "neighbours": {"Sr": "12 O (5 at 2.54 to 2.60 and 7 at 3.00 to 3.36 Å) [distorted SrO₁₂ cuboctahedron]", "Y": "6 O (4 at 2.22 and 2 at 2.26 Å) [YO₆ octahedron]", "Mo": "6 O (2 at 1.91 and 4 at 2.01 Å) [MoO₆ octahedron]", "O1": "1 Mo at 1.91 Å, 1 Y at 2.26 Å and 3 Sr (1 at 2.54 and 2 at 3.00 Å)", "O2": "1 Mo at 2.01 Å, 1 Y at 2.22 Å and 4 Sr (2 at 2.58 to 2.60 and 2 at 3.20 to 3.27 Å)"}, "shortest_distances_of_other_pairs_Å": {"Sr–Mo": 3.49, "Sr–Y": 3.5}, "lowest_mixture_of_other_formulas": [{"formula": "Sr3MoO6", "space_group": "P1", "share_of_atoms": 0.417, "formation_energy_eV_per_atom": -2.848, "structure_is_by_analogy": true}, {"formula": "Sr4Mo3O10", "space_group": "Pbca", "share_of_atoms": 0.283, "formation_energy_eV_per_atom": -2.695, "structure_is_by_analogy": true}, {"formula": "Y2O3", "space_group": "Ia-3", "share_of_atoms": 0.25, "formation_energy_eV_per_atom": -3.96, "structure_is_from": "the Materials Project"}, {"formula": "SrMoO4", "space_group": "I4_1/a", "share_of_atoms": 0.05, "formation_energy_eV_per_atom": -2.678, "structure_is_from": "the Materials Project"}], "energy_above_that_mixture_meV_per_atom": 0}, "notes_on_the_results": {"notes": ["A learned potential took the relaxation's first steps, and DFT finished it. Its relaxation looked for no distortion of lower symmetry, except any that an order of spins or orbitals brings. A separate calculation of its harmonic phonons, in the same method, gave an imaginary mode. That may mean that the crystal would distort at 0 K, but in a metal or a magnet it can also be only an error of that calculation. These values are for the structure as given.", "Through its 12 O, Sr shares faces with 6 Sr, 4 Y and 4 Mo, and corners with 12 Sr. Through its 6 O, Y shares faces with 8 Sr, and corners with 6 Mo. Through its 6 O, Mo shares faces with 8 Sr, and corners with 6 Y.", "Another structure of this formula, one built by analogy with a form of Sr₂DyMoO₆, in space group P2_1/c, lies 4 meV per atom below the crystal, which counts as a tie, and has nearly the same volume.", "Occupations of the d shells' natural orbitals, out of 1 for each spin, with U = 2.7 eV on Mo: Mo, majority 0.97, 0.41, 0.38, 0.33, 0.32 and minority 0.39, 0.38, 0.29, 0.28, 0.23.", "The electrons with a U may settle in several states, and this is the lowest that a search found in this cell."]}, "run_times": {"relaxation_and_ground_state": ["r²SCAN+U single point, 7 runs: from 6 s (10 atoms, 5×5×5 k-mesh, light settings) to 16 s (10 atoms, 4×4×4 k-mesh, spin-polarised) on 4 vCPUs, summing to 75 s.", "r²SCAN+U single point, 8 runs (spin-polarised): from 10 s (20 atoms, 64 k-points, light settings) to 23 s (20 atoms, 150 k-points) on 16 vCPUs (AMD EPYC), summing to 1.8 min.", "r²SCAN+U search for the lowest filling of the orbitals, 2 runs (spin-polarised, light settings): 13 s (20 atoms, 8 k-points) and 51 s (10 atoms, 16 k-points) on 4 vCPUs.", "r²SCAN+U relaxation (10 atoms, 5×5×5 k-mesh, spin-polarised, 8 steps): 19 s on 16 vCPUs (AMD EPYC).", "r²SCAN+U single point with band energies, 2 runs (20 atoms, 150 k-points, spin-polarised): 34 s (bands at 51 k-points) and 47 s (bands at 131 k-points) on 16 vCPUs (AMD EPYC).", "Together these used 64 vCPU-minutes."]}}